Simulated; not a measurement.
{"formula": "RuSi", "space_group": "P2_13", "property": "point defect", "of": {"defect": "Sb on Si's site"}, "method": {"name": "HSE06 supercell at one k-point, with the atoms relaxed from where r²SCAN left them after a search in PBEsol, and corrected for its size, with r²SCAN's changes of energy in a larger supercell of 160 atoms", "program": "VASP 6.6.1, with our DFT code for the band gap and the permittivities, our DFT code for the step to the valence-band top and the gap's change on relaxing, and pydefect 0.10.1 for the correction", "known_error": "Twenty donors' levels were 0.13 eV from measured ones on average, but the eight deeper than 0.1 eV were 0.3 off and the worst 1.2; those tests had no larger supercell and no relaxation in the hybrid. Any check of this hybrid's levels against measurement, here or in the notes, used r²SCAN's step from the supercell's highest filled level to the valence-band top. None was repeated with the hybrid's own step, which is used here. That step is calculated in our DFT code, and is taken to be the same in VASP."}, "notes": ["This method has missed carriers that trap themselves on low-spin Co in its oxides, so it may miss one on Ru here, and a level near a band edge may in truth be deeper.", "Only the nearest neighbours are listed, so longer bonds may be left out.", "The remaining notes are on the crystal's structure and ground state.", "In an intermetallic compound, boride, carbide or silicide of a transition metal, the gap in r²SCAN can be too wide as well as too narrow."], "caution": "Some of these results are doubtful; see the notes after them.", "values": {"host_band_gap_eV": 0.74, "stable_charges": [1, 0], "further_charges_may_be_stable": true, "transition_levels": [{"charges": "+1/0", "above_valence_band_eV": null, "below_conduction_band_eV": null}]}, "structure": {"cell": {"a": 4.705}, "sites": [["Ru", "4a", 0.1207, 0.1207, 0.1207], ["Si", "4a", 0.4125, 0.4125, 0.4125]], "relaxed_in": "r²SCAN", "starting_structure": "a calculated one from the Materials Project"}, "ground_state": {"method": "r²SCAN", "program": "our DFT code", "energy_above_hull_meV_per_atom": 0, "magnetic_order": "none"}, "notes_on_the_results": {"notes": ["Charges from +1 to −1 were calculated, in a supercell of 72 atoms whose images lie 10.5 Å apart. There, at one mean-value k-point, away from Γ, VASP relaxed nine defect structures with PBEsol, and then, with r²SCAN, the best at each charge that the defect held. A relaxation stops, often at its first step in the second functional, once it is predicted to gain under 4 meV more in the first or 8 meV in the second, and that gain is counted. One that runs out of steps may have up to 50 meV left. The size correction (after Kumagai and Oba) uses a static permittivity of 46, from our DFT code's perturbation theory with r²SCAN. That functional gives this crystal a direct gap of only 0.40 eV, so the permittivity is a rough one, from a coarse k-mesh that avoids the points of high symmetry.", "VASP then relaxed the perfect cell and three of the defect's structures in HSE06, on the same lattice. The perfect cell's atoms moved by up to 0.02 Å, which gained 0.06 eV, and the defect's structures were given the same moves beforehand. The valence-band top is the perfect cell's highest level, moved by HSE06's own step from its k-point to the true top, and the gap of 0.7 eV is HSE06's by our DFT code. The step from the perfect cell's highest filled level to the valence-band top is 0.15 eV, by two HSE06 runs in our DFT code: the relaxed perfect supercell at its one k-point, and the crystal's own cell on a k-mesh, with its atoms given that part of the supercell's moves which keeps the crystal's symmetry. Having only one k-point shifts that level, usually downwards through the exact exchange, and counting the step from it cancels that error.", "A carrier that is widely spread in r²SCAN isn't shown to be localised in the hybrid. In so small a cell its exchange with itself and the size correction then make its level too deep, so that isn't settled.", "A charge of −1 isn't counted, since its last carriers may belong to the host, and stay near the defect only in so small a cell. But it may be a real state of the defect.", "With r²SCAN, VASP also relaxed the states that are stable or nearly so in a larger supercell, of 160 atoms whose images lie 14.1 Å apart, and corrected them likewise. That changed their energies by −0.02 eV at +1 and 0.00 eV at 0. HSE06 wasn't run in that cell, and its energies at those charges are given the same changes.", "As the Fermi level rises through the gap, the defect's charge seems to go from +1 to 0, then −1. (+1/0) isn't settled, and came out 0.43 eV above the valence-band top and 0.32 eV below the conduction-band bottom. (0/−1) isn't settled, and came out 0.59 eV above the valence-band top and 0.15 eV below the conduction-band bottom.", "Counting from the valence-band top, the study from r²SCAN's energies, in the same gap, has (+1/0) at 0.65 eV.", "At a charge of +1, it has 7 Ru at 2.47 to 2.71 Å and 6 Si at 2.96 to 3.01 Å, where Si had 7 Ru at 2.37 to 2.71 Å and 6 Si at 2.93 Å. At a charge of 0, with one unpaired electron and 63% of the atoms' spin on three Ru, it has 7 Ru at 2.50 to 2.73 Å and 6 Si at 2.99 Å, where Si had 7 Ru at 2.37 to 2.71 Å and 6 Si at 2.93 Å. At a charge of −1, it has 7 Ru at 2.51 to 2.74 Å and 6 Si at 2.97 to 3.01 Å, where Si had 7 Ru at 2.37 to 2.71 Å and 6 Si at 2.93 Å.", "The defect's own relaxation in HSE06 gained 0.01 eV at +1, 0.02 eV at 0 and 0.06 eV at −1.", "The following capture's numbers are only for information, and aren't settled, since its level isn't. At a charge of 0 the defect can capture a hole from the valence-band top, which frees 0.43 eV. The atoms then move, by 1.3 amu^½ Å in mass-weighted distance, and give 0.14 eV to phonons, so the emission peaks at 0.29 eV. Of that relaxation, 0.03 eV is the correction for the cell's size, mostly for the ions' polarisation beyond it. The motion and its forces are only those within the cell. By the forces that set off that motion, the phonons' mean energy is 35 meV, and so the Huang–Rhys factor is 3.9. That makes the band 0.16 eV wide at half its height in the cold, and 0.21 eV at 300 K. The two states' parabolas cross 0.15 eV up, which is the classical barrier to capture without light. Any error in HSE06's gap passes into these energies."]}, "run_times": {"this_property": ["Our DFT code, r²SCAN single point (8 atoms, 5×5×5 k-mesh): 2 s on 4 vCPUs (AMD EPYC).", "Our DFT code, HSE06 single point with band energies, 3 runs (8 atoms, 128 k-points): from 31 s (bands at 3 k-points) to 77 s (bands at 10 k-points) on 16 vCPUs (AMD EPYC), summing to 3.0 min.", "Our DFT code, r²SCAN single point with band energies (8 atoms, 250 k-points, bands at 4 k-points): 3 s on 4 vCPUs (AMD EPYC).", "Our DFT code, r²SCAN DFPT permittivity and Born charges with their ground state (8 atoms, 5×5×5 k-mesh): 69 s on 4 vCPUs (AMD EPYC).", "Our DFT code, r²SCAN DFPT Γ-point phonons with their ground state (8 atoms, 5×5×5 k-mesh): 4.8 min on 4 vCPUs (AMD EPYC).", "pydefect, finite-size charge corrections, 14 runs: 2 to 3 s each on 4 vCPUs (AMD EPYC), summing to 31 s.", "Our DFT code, HSE06 single point of the perfect supercell for the step to the valence-band top (72 atoms, 1 k-point): 27 s on 16 vCPUs (Intel Xeon).", "Our DFT code, HSE06 single point with band edges, on the relaxed atoms, for the step to the valence-band top (8 atoms, 216 k-points): 13 s on 16 vCPUs (Intel Xeon).", "Our DFT code, HSE06 single point with band edges for the step to the valence-band top (8 atoms, 216 k-points): 58 s on 16 vCPUs (Intel Xeon).", "Its runs, timed or not, include those on the perfect crystal, and the semilocal search for the defect's structures."]}}